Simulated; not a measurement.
{"formula": "Ca3P2", "space_group": "C2/m", "property": "spin–orbit splittings at the band edges", "method": {"name": "r²SCAN with spin–orbit coupling", "program": "dft", "known_error": "In our tests on 11 semiconductors with no atom heavier than tellurium, r²SCAN's split-off energies were typically 5% under the measured ones (in Carrier and Wei, arXiv:cond-mat/0403409), while its gaps are usually too narrow, and its spin splittings have had only one test against measurement (Sakano et al., arXiv:1205.3005)."}, "notes": ["The bands, and so the gap, were made self-consistent with spin–orbit coupling, with no atom moved.", "The crystal has an inversion, which with time reversal keeps every level twofold, so no band's spins are split.", "Coordinates of k are in the reciprocal axes of the conventional cell.", "The remaining notes are on the crystal's structure and ground state.", "The gap in r²SCAN+rVV10 is typically 20 to 30% too narrow, by our tests."], "structure": {"cell": {"a": 16.991, "b": 4.459, "c": 10.763, "beta": 98.31}, "sites": [["Ca", "2a", 0, 0, 0], ["Ca", "4i", 0.0278, 0, 0.6596], ["Ca", "4i", 0.2945, 0, 0.3728], ["Ca", "4i", 0.3265, 0, 0.0271], ["Ca", "4i", 0.3705, 0, 0.712], ["P", "4i", 0.1395, 0, 0.4831], ["P", "4i", 0.182, 0, 0.1369], ["P", "4i", 0.4666, 0, 0.186]], "relaxed_in": "r²SCAN+rVV10", "starting_structure": "a calculated one from the Open Quantum Materials Database"}, "values": {"r²SCAN_gap_without_the_coupling_eV": 2.04, "r²SCAN_gap_with_the_coupling_eV": 2.04, "valence_top_at": "Γ", "conduction_bottom_at": "zone-boundary point k = (0.5, 0.5, −0.5)", "valence_spin_splitting_meV": 0, "valence_spin_splitting_coefficient_α_eV_Å": 0, "conduction_spin_splitting_meV": 0, "conduction_spin_splitting_coefficient_α_eV_Å": 0}, "ground_state": {"method": "r²SCAN+rVV10", "program": "dft", "energy_above_hull_meV_per_atom": 0, "magnetic_order": "none"}, "notes_on_the_results": {"notes": ["Without the coupling, neither edge is a threefold level that lies clear of the other bands, so no split-off energy is given."]}, "run_times": {"this_property": ["r²SCAN single point (15 atoms, 30 k-points): 10 s on 4 vCPUs (AMD EPYC).", "r²SCAN single point (15 atoms, 108 k-points): 9 s on 16 vCPUs (AMD EPYC).", "r²SCAN single point with band energies, 2 runs (15 atoms, 30 k-points): 9 s (bands at 44 k-points) and 12 s (bands at 63 k-points) on 16 vCPUs (AMD EPYC).", "r²SCAN single point with band energies (15 atoms, 30 k-points, bands at 10 k-points): 14 s on 4 vCPUs (AMD EPYC).", "r²SCAN+SOC single point with band energies (15 atoms, 30 k-points, with a search for the band edges over many further k-points): 16 s on 16 vCPUs (AMD EPYC).", "Together these used 14 vCPU-minutes."]}}